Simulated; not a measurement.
{"formula": "Cu3O2(AsO4)", "space_group": "Cmc2_1", "property": "infrared spectrum", "method": {"name": "r²SCAN, from the harmonic vibrations at Γ and the Born charges, with those charges from Berry phases, and with the electronic permittivity in HSE06", "program": "dft", "known_error": "In our tests of r²SCAN on 200 measured infrared and Raman lines of 41 crystals, half of the frequencies were within 1.6% and nine in ten within 7%, soft ones worst, but no intensity was compared with a measurement; none of those tests was on a magnet."}, "notes": ["In our tests HSE06's electronic permittivity was 5% below the measured one in MnO, and 7 to 25% below PBEsol+U's in four oxides.", "By symmetry, the optical modes are 13A2, seen in Raman spectra alone; and 16A1 + 12B1 + 16B2, seen in both Raman and infrared spectra.", "Only a few kinds of bond are examined in naming a mode's motion, so it may also stretch others.", "The lines are at their harmonic, transverse frequencies. Stability away from Γ wasn't calculated. Intensities are areas, averaged over directions and for a mole of the formula as it's written. A relative one has the largest as 100, and is null where symmetry forbids the line. Brackets give the direction of the field that is absorbed. Only the main shares of the kinetic energy are given.", "The remaining notes are on the crystal's structure and ground state.", "r²SCAN can choose the wrong magnetic order, or give one to a crystal that really has none."], "caution": "Some of these results are doubtful; see the notes after them.", "structure": {"cell": {"a": 8.083, "b": 11.538, "c": 5.214}, "sites": [["Cu", "4a", 0, 0.0077, 0], ["Cu", "8b", 0.1875, 0.3745, 0.1351], ["As", "4a", 0, 0.3009, 0.5831], ["O", "4a", 0, 0.3249, 0.9054], ["O", "4a", 0, 0.421, 0.3827], ["O", "8b", 0.1552, 0.0153, 0.7479], ["O", "8b", 0.17, 0.2328, 0.4738]], "relaxed_in": "r²SCAN", "starting_structure": "a calculated one from the Alexandria database"}, "values": {"infrared_active_lines": 44, "strongest_line_cm-1": 467, "its_intensity_km_per_mol": 561, "total_intensity_km_per_mol": 4930, "highest_polar_longitudinal_frequency_cm-1": 904, "lines": [{"frequency_cm-1": 58, "symmetry": "B2 (∥ b)", "relative_intensity": 6, "raman_active": true, "kinetic_energy": "Cu 74%, As 15%"}, {"frequency_cm-1": 60, "symmetry": "A2", "relative_intensity": null, "raman_active": true, "kinetic_energy": "O 80%, Cu 19%"}, {"frequency_cm-1": 65, "symmetry": "A1 (∥ c)", "relative_intensity": 0, "raman_active": true, "kinetic_energy": "Cu 63%, O 29%"}, {"frequency_cm-1": 65, "symmetry": "A2", "relative_intensity": null, "raman_active": true, "kinetic_energy": "Cu 91%"}, {"frequency_cm-1": 75, "symmetry": "B1 (∥ a)", "relative_intensity": 0, "raman_active": true, "kinetic_energy": "Cu 97%"}, {"frequency_cm-1": 103, "symmetry": "A1 (∥ c)", "relative_intensity": 12, "raman_active": true, "kinetic_energy": "Cu 74%, O 20%"}, {"frequency_cm-1": 104, "symmetry": "B1 (∥ a)", "relative_intensity": 2, "raman_active": true, "kinetic_energy": "O 73%, Cu 19%"}, {"frequency_cm-1": 123, "symmetry": "A1 (∥ c)", "relative_intensity": 4, "raman_active": true, "kinetic_energy": "As 52%, O 35%"}, {"frequency_cm-1": 128, "symmetry": "B2 (∥ b)", "relative_intensity": 0, "raman_active": true, "kinetic_energy": "Cu 62%, O 20%, As 18%"}, {"frequency_cm-1": 134, "symmetry": "B1 (∥ a)", "relative_intensity": 0, "raman_active": true, "kinetic_energy": "Cu 68%, O 24%"}, {"frequency_cm-1": 142, "symmetry": "A2", "relative_intensity": null, "raman_active": true, "kinetic_energy": "Cu 56%, O 40%"}, {"frequency_cm-1": 173, "symmetry": "A1 (∥ c)", "relative_intensity": 0, "raman_active": true, "kinetic_energy": "Cu 83%"}, {"frequency_cm-1": 178, "symmetry": "B2 (∥ b)", "relative_intensity": 14, "raman_active": true, "kinetic_energy": "O 40%, As 36%, Cu 24%"}, {"frequency_cm-1": 187, "symmetry": "A2", "relative_intensity": null, "raman_active": true, "kinetic_energy": "Cu 54%, O 30%, As 16%"}, {"frequency_cm-1": 188, "symmetry": "A1 (∥ c)", "relative_intensity": 14, "raman_active": true, "kinetic_energy": "O 53%, Cu 42%"}, {"frequency_cm-1": 197, "symmetry": "B1 (∥ a)", "relative_intensity": 4, "raman_active": true, "kinetic_energy": "O 61%, Cu 35%"}, {"frequency_cm-1": 197, "symmetry": "A2", "relative_intensity": null, "raman_active": true, "kinetic_energy": "As 39%, O 36%, Cu 25%"}, {"frequency_cm-1": 216, "symmetry": "B2 (∥ b)", "relative_intensity": 0, "raman_active": true, "kinetic_energy": "Cu 46%, O 36%, As 18%"}, {"frequency_cm-1": 227, "symmetry": "B2 (∥ b)", "relative_intensity": 0, "raman_active": true, "kinetic_energy": "Cu 47%, O 45%"}, {"frequency_cm-1": 230, "symmetry": "A1 (∥ c)", "relative_intensity": 0, "raman_active": true, "kinetic_energy": "O 57%, Cu 42%"}, {"frequency_cm-1": 255, "symmetry": "B2 (∥ b)", "relative_intensity": 1, "raman_active": true, "kinetic_energy": "O 65%, Cu 32%"}, {"frequency_cm-1": 257, "symmetry": "A2", "relative_intensity": null, "raman_active": true, "kinetic_energy": "Cu 68%, O 31%"}, {"frequency_cm-1": 262, "symmetry": "B1 (∥ a)", "relative_intensity": 20, "raman_active": true, "kinetic_energy": "Cu 47%, O 29%, As 24%"}, {"frequency_cm-1": 280, "symmetry": "A1 (∥ c)", "relative_intensity": 2, "raman_active": true, "kinetic_energy": "O 51%, Cu 29%, As 20%"}, {"frequency_cm-1": 296, "symmetry": "A2", "relative_intensity": null, "raman_active": true, "kinetic_energy": "O 66%, Cu 33%"}, {"frequency_cm-1": 301, "symmetry": "A1 (∥ c)", "relative_intensity": 0, "raman_active": true, "kinetic_energy": "O 73%"}, {"frequency_cm-1": 303, "symmetry": "B2 (∥ b)", "relative_intensity": 14, "raman_active": true, "kinetic_energy": "O 58%, Cu 24%, As 18%"}, {"frequency_cm-1": 324, "symmetry": "A1 (∥ c)", "relative_intensity": 0, "raman_active": true, "kinetic_energy": "O 56%, Cu 36%"}, {"frequency_cm-1": 325, "symmetry": "A2", "relative_intensity": null, "raman_active": true, "kinetic_energy": "O 85%"}, {"frequency_cm-1": 348, "symmetry": "B1 (∥ a)", "relative_intensity": 34, "raman_active": true, "kinetic_energy": "O 87%"}, {"frequency_cm-1": 362, "symmetry": "B2 (∥ b)", "relative_intensity": 4, "raman_active": true, "kinetic_energy": "O 61%, Cu 37%"}, {"frequency_cm-1": 367, "symmetry": "A1 (∥ c)", "relative_intensity": 2, "raman_active": true, "kinetic_energy": "O 83%"}, {"frequency_cm-1": 372, "symmetry": "B2 (∥ b)", "relative_intensity": 13, "raman_active": true, "kinetic_energy": "O 67%, Cu 24%"}, {"frequency_cm-1": 378, "symmetry": "B1 (∥ a)", "relative_intensity": 6, "raman_active": true, "kinetic_energy": "O 73%, Cu 27%"}, {"frequency_cm-1": 424, "symmetry": "B2 (∥ b)", "relative_intensity": 3, "raman_active": true, "kinetic_energy": "O 58%, Cu 41%"}, {"frequency_cm-1": 449, "symmetry": "A2", "relative_intensity": null, "raman_active": true, "kinetic_energy": "O 88%"}, {"frequency_cm-1": 455, "symmetry": "A1 (∥ c)", "relative_intensity": 79, "raman_active": true, "kinetic_energy": "O 71%, As 19%"}, {"frequency_cm-1": 467, "symmetry": "B1 (∥ a)", "relative_intensity": 100, "raman_active": true, "kinetic_energy": "O 85%"}, {"frequency_cm-1": 483, "symmetry": "B1 (∥ a)", "relative_intensity": 14, "raman_active": true, "kinetic_energy": "O 84%"}, {"frequency_cm-1": 494, "symmetry": "A2", "relative_intensity": null, "raman_active": true, "kinetic_energy": "O 80%"}, {"frequency_cm-1": 495, "symmetry": "B2 (∥ b)", "relative_intensity": 5, "raman_active": true, "kinetic_energy": "O 74%, As 16%"}, {"frequency_cm-1": 510, "symmetry": "B1 (∥ a)", "relative_intensity": 0, "raman_active": true, "kinetic_energy": "O 95%"}, {"frequency_cm-1": 557, "symmetry": "A2", "relative_intensity": null, "raman_active": true, "kinetic_energy": "O 93%"}, {"frequency_cm-1": 600, "symmetry": "B2 (∥ b)", "relative_intensity": 3, "raman_active": true, "kinetic_energy": "O 93%"}, {"frequency_cm-1": 605, "symmetry": "A1 (∥ c)", "relative_intensity": 76, "raman_active": true, "kinetic_energy": "O 86%"}, {"frequency_cm-1": 643, "symmetry": "A2", "relative_intensity": null, "raman_active": true, "kinetic_energy": "O 85%"}, {"frequency_cm-1": 654, "symmetry": "A1 (∥ c)", "relative_intensity": 71, "raman_active": true, "kinetic_energy": "O 82%, Cu 18%"}, {"frequency_cm-1": 677, "symmetry": "B2 (∥ b)", "relative_intensity": 48, "raman_active": true, "kinetic_energy": "O 82%"}, {"frequency_cm-1": 692, "symmetry": "B1 (∥ a)", "relative_intensity": 17, "raman_active": true, "kinetic_energy": "O 76%, Cu 24%"}, {"frequency_cm-1": 708, "symmetry": "A1 (∥ c)", "relative_intensity": 42, "raman_active": true, "kinetic_energy": "O 83%, As 17%", "motion": "stretches As–O"}, {"frequency_cm-1": 708, "symmetry": "B2 (∥ b)", "relative_intensity": 22, "raman_active": true, "kinetic_energy": "O 84%", "motion": "stretches As–O"}, {"frequency_cm-1": 750, "symmetry": "A1 (∥ c)", "relative_intensity": 90, "raman_active": true, "kinetic_energy": "O 87%", "motion": "stretches As–O"}, {"frequency_cm-1": 755, "symmetry": "B2 (∥ b)", "relative_intensity": 7, "raman_active": true, "kinetic_energy": "O 89%", "motion": "stretches As–O"}, {"frequency_cm-1": 846, "symmetry": "B1 (∥ a)", "relative_intensity": 76, "raman_active": true, "kinetic_energy": "O 85%", "motion": "stretches As–O"}, {"frequency_cm-1": 856, "symmetry": "A2", "relative_intensity": null, "raman_active": true, "kinetic_energy": "O 83%, As 17%", "motion": "stretches As–O"}, {"frequency_cm-1": 856, "symmetry": "A1 (∥ c)", "relative_intensity": 0, "raman_active": true, "kinetic_energy": "O 94%", "motion": "stretches As–O"}, {"frequency_cm-1": 870, "symmetry": "B2 (∥ b)", "relative_intensity": 67, "raman_active": true, "kinetic_energy": "O 91%", "motion": "stretches As–O"}]}, "ground_state": {"method": "r²SCAN", "program": "dft", "energy_above_hull_meV_per_atom": 70, "magnetic_order": "antiferromagnetic", "kind_of_order_is_decided_in_this_method": false}, "notes_on_the_results": {"notes": ["The second strongest line, at 750 cm⁻¹, is 90% as strong as the strongest, so a small error could make them change places.", "The Born charges, as means over directions and each element's atoms, are 2.06 for Cu, 3.68 for As and −1.64 for O. A line's dipole needn't follow from the mean Born charges, since their principal values run from 0.28 to 4.04 for Cu and from −3.03 to −0.38 for O.", "The remaining notes are on the crystal's structure and ground state.", "The magnetic order is undecided, since the lowest states are too close to rank with confidence.", "The gap depends on the order: in r²SCAN and on the same k-points, another state, with a net moment of 2.0 μB per formula unit, has a gap that is 0.05 eV narrower.", "Without a U, the gap in r²SCAN of a compound with moments on an open d shell can be several times too narrow."]}, "run_times": {"this_property": ["r²SCAN finite-difference Γ-point phonons with their ground state (20 atoms, 90 k-points, spin-polarised): 11 min on 16 vCPUs (AMD EPYC).", "r²SCAN single point with Berry-phase polarisation, 35 runs (20 atoms, 252 k-points, spin-polarised): 39 s to 4.3 min each on 16 vCPUs, summing to 62 min.", "HSE06 single point (20 atoms, 45 k-points, spin-polarised): 48 s on 16 vCPUs (AMD EPYC).", "HSE06 DFPT permittivity and Born charges with their ground state (20 atoms, 45 k-points, further k-points of its own for the field's response, spin-polarised): 14 min on 32 vCPUs (Intel Xeon).", "Together these used 27 vCPU-hours."]}}